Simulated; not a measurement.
{"formula": "TiCoGe", "space_group": "P-62m", "property": "surface energy and work function", "of": {"face": "(1 0 -1 0)", "terminations": ["Co, with Ge at 0.46 Å beneath it as cut", "TiCoGe, with Co at 1.34 Å beneath it as cut"]}, "method": {"name": "r²SCAN on a slab", "program": "dft", "known_error": "In our r²SCAN tests on four faces of Fe and Ni, work functions were 0.25 to 1.0 eV too low, and Fe's mean surface energy matched measurement; other magnets' are untested."}, "notes": ["Those differ slightly, which adds to the error of any difference between the runs, and can by itself fail a check.", "The slab was started in the crystal's magnetic order, and no other was tried at the face.", "The surface stress is rough: in our test on one face of a metal, it went from 0.8 to 1.9 N/m with the mesh and the thickness.", "The moments are sizes, for each element's outermost atoms, however deep those lie. Each is within a sphere whose radius is about 0.4 of its atom's shortest bond, so a change in that bond at the face changes the value by that alone.", "The cut breaks 17.7 Ti–Co (2.92 Å), 13.2 Co–Ge (2.38 to 2.40 Å), 13.2 Ti–Ge (2.60 to 2.64 Å), 8.8 Co–Co (2.69 Å) and 8.8 Ti–Ti (3.25 Å) bonds per nm², for the two new faces together.", "The slab's two sides differ, so its energy and stress are their means, and any pair of numbers is in the order of the terminations.", "The slab is bare and stoichiometric. A learned potential (PET-OMat) chose its cut and starting positions, from which r²SCAN relaxed it, with its middle held. A reconstruction may have been missed, and no other thickness was tried.", "The remaining notes are on the crystal's structure and ground state.", "r²SCAN can give a metal moments that are too large, or that the real one lacks, and can choose the wrong order."], "caution": "Some of these results are doubtful; see the notes after them.", "structure": {"cell": {"a": 6.263, "c": 3.618}, "sites": [["Ti", "3f", 0.4211, 0, 0], ["Co", "3g", 0.7521, 0, 0.5], ["Ge", "1a", 0, 0, 0], ["Ge", "2d", "1/3", "2/3", 0.5]], "relaxed_in": "r²SCAN", "starting_structure": "a calculated one from the Materials Project", "slab": {"atoms": 36, "thickness_A": 10.8, "surface_cell": {"a": 6.26, "b": 7.24, "gamma": 90.0}}}, "values": {"mean_surface_energy_J_per_m2": 2.33, "work_function_eV": [4.24, 4.29], "mean_tensile_surface_stress_averaged_over_directions_N_per_m": 2.3, "outer_atoms_move_out_from_slab_middle_A": [{"Co": -0.1}, {"Ti": -0.09, "Co": -0.15, "Ge": 0.21}], "moment_within_spheres_of_topmost_atoms_μB": [{"Co": 1.87}, {"Co": 1.41}], "their_moment_within_spheres_in_the_crystal_μB": [{"Co": 1.17}, {"Co": 1.17}]}, "ground_state": {"method": "r²SCAN", "program": "dft", "energy_above_hull_meV_per_atom": 0, "magnetic_order": "antiferromagnetic"}, "notes_on_the_results": {"notes": ["Another cut of this face, which the learned potential puts about as low or lower, wasn't calculated to the end or failed a check."]}, "run_times": {"this_property": ["The learned potential PET-OMat, first guess at the structure, which DFT may not use (18 atoms): 11 s on 4 vCPUs (AMD EPYC).", "The learned potential PET-OMat, screening and relaxations of candidate slabs, 4 runs: from 10 s (at most 97 atoms) to 2.1 min (at most 96 atoms, 1 face) on 16 vCPUs (Intel Xeon), summing to 5.1 min.", "r²SCAN relaxation in a fixed cell (90 atoms, 16 k-points, spin-polarised, cell with vacuum, 5 steps): 79 min on 32 vCPUs (AMD EPYC).", "r²SCAN single point (90 atoms, 30 k-points, spin-polarised, cell with vacuum): 4.2 min on 32 vCPUs (AMD EPYC).", "r²SCAN single point, 3 runs (spin-polarised): from 43 s (18 atoms, 9×9×9 k-mesh) to 6.0 min (18 atoms, 840 k-points) on 16 vCPUs, summing to 10 min.", "r²SCAN single point (18 atoms, 864 k-points, spin-polarised): 9 s on one H100 GPU.", "r²SCAN relaxation in a fixed cell, 2 runs (36 atoms, spin-polarised, cell with vacuum): 1.7 min (36 k-points, 5 steps) and 4.7 min (30 k-points, 7 steps) on 16 vCPUs (AMD EPYC).", "r²SCAN relaxation in a fixed cell, unfinished (72 atoms, 16 k-points, spin-polarised, cell with vacuum): 5.9 h on 16 vCPUs (AMD EPYC).", "r²SCAN single point (36 atoms, 81 k-points, spin-polarised, cell with vacuum): 6.2 min on 16 vCPUs (AMD EPYC).", "Together these used 145 vCPU-hours and 9 s of an H100.", "These runs were for 4 cuts of its faces together."]}}